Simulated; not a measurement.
{"formula": "C5H7Cl3N2O", "space_group": "P2_1/c", "property": "electric field gradients and quadrupole couplings", "method": {"name": "r²SCAN+rVV10", "program": "dft", "known_error": "In our tests on 74 crystals, 83 quadrupole couplings of various elements lay typically 10% from the measured ones, and within 25% four times in five, though small ones can be far off."}, "notes": ["The gradients are for atoms at rest. Vzz is the tensor's principal value of largest size. A coupling is the size of eQVzz/h, for the isotope's tabulated quadrupole moment Q (Stone, IAEA, INDC(NDS)-0833, 2021). A site's number counts its element's sites in the structure's order.", "Our tests had no ²H, and no ¹⁴N in a molecule. Where water or a CH₃, NH₃ or NH₄ group turns, a measured coupling is an average, and can be far smaller.", "The remaining notes are on the crystal's structure and ground state.", "In a crystal of molecules, the gap in r²SCAN+rVV10 was typically 35 to 45% narrower than by G₀W₀ in our tests."], "caution": "Some of these results are doubtful; see the notes after them.", "values": {"sites": {"C1": {"Vzz_1e21_V_per_m2": 3.3, "asymmetry": 0.35}, "C2": {"Vzz_1e21_V_per_m2": -2.15, "asymmetry": 0.8}, "C3": {"Vzz_1e21_V_per_m2": 2.67, "asymmetry": 0.77}, "C4": {"Vzz_1e21_V_per_m2": 2.74, "asymmetry": 0.88}, "C5": {"Vzz_1e21_V_per_m2": -3.04, "asymmetry": 0.38}, "H1": {"Vzz_1e21_V_per_m2": 2.61, "asymmetry": 0.06, "isotope": "2H", "quadrupole_coupling_size_MHz": 0.181, "highest_NQR_line_MHz": 0.138}, "H2": {"Vzz_1e21_V_per_m2": 3.38, "asymmetry": 0.18, "isotope": "2H", "quadrupole_coupling_size_MHz": 0.234, "highest_NQR_line_MHz": 0.186}, "H3": {"Vzz_1e21_V_per_m2": 2.63, "asymmetry": 0.2, "isotope": "2H", "quadrupole_coupling_size_MHz": 0.182, "highest_NQR_line_MHz": 0.145}, "H4": {"Vzz_1e21_V_per_m2": 2.82, "asymmetry": 0.19, "isotope": "2H", "quadrupole_coupling_size_MHz": 0.195, "highest_NQR_line_MHz": 0.156}, "H5": {"Vzz_1e21_V_per_m2": 2.77, "asymmetry": 0.09, "isotope": "2H", "quadrupole_coupling_size_MHz": 0.191, "highest_NQR_line_MHz": 0.148}, "H6": {"Vzz_1e21_V_per_m2": 3.52, "asymmetry": 0.12, "isotope": "2H", "quadrupole_coupling_size_MHz": 0.243, "highest_NQR_line_MHz": 0.19}, "H7": {"Vzz_1e21_V_per_m2": 3.72, "asymmetry": 0.1, "isotope": "2H", "quadrupole_coupling_size_MHz": 0.257, "highest_NQR_line_MHz": 0.199}, "O": {"Vzz_1e21_V_per_m2": -13.2, "asymmetry": 0.87, "isotope": "17O", "quadrupole_coupling_size_MHz": 8.16, "highest_NQR_line_MHz": 2.21}, "N1": {"Vzz_1e21_V_per_m2": -4.22, "asymmetry": 0.78, "isotope": "14N", "quadrupole_coupling_size_MHz": 2.09, "highest_NQR_line_MHz": 1.97}, "N2": {"Vzz_1e21_V_per_m2": -6.97, "asymmetry": 0.51, "isotope": "14N", "quadrupole_coupling_size_MHz": 3.44, "highest_NQR_line_MHz": 3.02}, "Cl1": {"Vzz_1e21_V_per_m2": 1.75, "asymmetry": 0.4, "Vzz_axis": "at 43° to the line to its nearest atom, an H", "isotope": "35Cl", "quadrupole_coupling_size_MHz": 3.46, "highest_NQR_line_MHz": 1.77}, "Cl2": {"Vzz_1e21_V_per_m2": 37.2, "asymmetry": 0.05, "Vzz_axis": "towards a neighbouring C", "isotope": "35Cl", "quadrupole_coupling_size_MHz": 73.4, "highest_NQR_line_MHz": 36.7}, "Cl3": {"Vzz_1e21_V_per_m2": 36.7, "asymmetry": 0.14, "Vzz_axis": "towards a neighbouring C", "isotope": "35Cl", "quadrupole_coupling_size_MHz": 72.5, "highest_NQR_line_MHz": 36.4}}}, "structure": {"cell": {"a": 6.57, "b": 16.8, "c": 7.71, "beta": 94.55}, "sites": [["C", "4e", 0.0197, 0.0219, 0.2309], ["C", "4e", 0.0433, 0.1656, 0.2553], ["C", "4e", 0.1183, 0.0915, 0.199], ["C", "4e", 0.1564, 0.5238, 0.1773], ["C", "4e", 0.2272, 0.5949, 0.1209], ["H", "4e", 0.0793, 0.5343, 0.6869], ["H", "4e", 0.0568, 0.2148, 0.7707], ["H", "4e", 0.1835, 0.7166, 0.1183], ["H", "4e", 0.2558, 0.2426, 0.1628], ["H", "4e", 0.3614, 0.6022, 0.0501], ["H", "4e", 0.432, 0.7009, 0.8335], ["H", "4e", 0.4531, 0.7376, 0.4839], ["O", "4e", 0.4775, 0.2174, 0.5658], ["N", "4e", 0.1259, 0.6623, 0.1553], ["N", "4e", 0.1247, 0.2359, 0.2255], ["Cl", "4e", 0.2446, 0.6598, 0.6149], ["Cl", "4e", 0.2804, 0.0633, 0.6329], ["Cl", "4e", 0.334, 0.0919, 0.0876]], "relaxed_in": "r²SCAN+rVV10", "starting_structure": "a measured one from the Crystallography Open Database"}, "ground_state": {"method": "r²SCAN+rVV10", "program": "dft", "energy_above_hull_meV_per_atom": 178, "magnetic_order": "none"}, "notes_on_the_results": {"notes": ["By Löwdin's projections, Cl1's p orbital along the axis of Vzz holds 1.86 electrons, and the two across it 1.90 each on average; Cl2's p orbital along the axis of Vzz holds 1.24 electrons, and the two across it 1.94 each on average; Cl3's p orbital along the axis of Vzz holds 1.24 electrons, and the two across it 1.93 each on average. These counts move charge from anions to cations, so they compare only between sites with like neighbours, and to about 0.03 electron. In our tests such counts followed large changes of a gradient, but not always those of about 10%.", "Where the asymmetry is near 1, Vzz's sign and axis say little."]}, "run_times": {"this_property": ["r²SCAN+rVV10 single point with electric field gradients (72 atoms, 56 k-points): 59 s on 16 vCPUs (Intel Xeon).", "r²SCAN+rVV10 single point (72 atoms, 56 k-points): 61 s on 16 vCPUs (Intel Xeon).", "Together these used 32 vCPU-minutes."]}}